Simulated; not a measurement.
{"formula": "Ba5Si", "space_group": "C2/m", "property": "plasma frequency and Fermi velocity", "method": {"name": "r²SCAN", "program": "The DFT code and BoltzTraP2 26.3.1", "known_error": "In our tests on 28 metals, its plasma frequencies missed the measured ones by 13% in the median and were mostly too high, most of all in the magnets Fe and FeSn, at 1.7 and 2.6 times the measured."}, "notes": ["BoltzTraP2 interpolated the bands from 1862 irreducible k-points. The sums over the Fermi surface are at 300 K, without spin–orbit coupling. The plasma frequency is Drude's, unscreened. All electrons are taken to have one mean free path λ, which isn't calculated. Correlations that make electrons heavier are left out.", "These are the figures of the magnetic order that is given, and can change much with that order."], "caution": "The crystal's structure or ground state is in some doubt; see the notes after the results.", "structure": {"cell": {"a": 15.51, "b": 4.335, "c": 11.121, "beta": 118.27}, "sites": [["Ba", "2a", 0, 0, 0], ["Ba", "4i", 0.3444, 0, 0.2521], ["Ba", "4i", 0.387, 0, 0.6104], ["Si", "2c", 0, 0, 0.5]], "relaxed_in": "r²SCAN", "starting_structure": "a calculated one from the Alexandria database"}, "values": {"plasma_frequency_eV": 1.14, "rms_fermi_velocity_1e5_m_per_s": 2.18, "resistivity_times_mean_free_path_1e-16_ohm_m2": 89.5, "lowest_plasma_frequency_eV": 0.94, "highest_plasma_frequency_eV": 1.29, "resistivity_times_mean_free_path_along_best_axis_1e-16_ohm_m2": 72.2, "resistivity_times_mean_free_path_along_worst_axis_1e-16_ohm_m2": 126}, "ground_state": {"method": "r²SCAN", "program": "dft", "energy_above_hull_meV_per_atom": 70, "magnetic_order": "antiferromagnetic"}, "notes_on_the_results": {"notes": ["The plasma frequency is 1.29 eV at 10° from a, 1.17 along b and 0.94 at 10° from the normal to the ab plane, with a root mean square of 1.14. On their own k-mesh, these sums have 0.58 states per eV and atom at the Fermi level.", "The resistivity times λ is 72.2 × 10⁻¹⁶ Ω m² at 6° from a, 85.1 along b and 126 at 6° from the normal to the ab plane, with a harmonic mean of 89.5.", "The remaining notes are on the crystal's structure and ground state.", "DFT often gives a metal weak moments that the real one lacks, so this one's may not be real.", "Against the structure on which the magnetic orders were first compared, the lowest one's relaxation strains the crystal by up to 2.8% and shifts atoms by up to 0.07 Å."]}, "run_times": {"this_property": ["r²SCAN single point with band energies, 10 runs (12 atoms, 144 k-points, spin-polarised): from 41 s (bands at 43 k-points) to 3.4 min (bands at 931 k-points) on 16 vCPUs (AMD EPYC), summing to 17 min.", "BoltzTraP2, band interpolation and Boltzmann transport, 5 runs (12 atoms): from 5 s (16 bands, 43 irreducible k-points) to 30 s (18 bands, 1,862 irreducible k-points) on 4 vCPUs (AMD EPYC), summing to 54 s.", "Together these used 4.6 vCPU-hours."]}}